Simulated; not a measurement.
{"formula": "MgZn3O4", "space_group": "Cm", "property": "point defect", "of": {"defect": "F on O's site", "site": ["O", "2a", 0.5571, 0, 0.2204]}, "method": {"name": "HSE06 supercell at one k-point, with the atoms held where r²SCAN left them after a search in PBEsol, and corrected for its size", "program": "VASP 6.6.1, with our DFT code for the band gap and the permittivities, and pydefect 0.10.1 for the correction", "known_error": "Twenty donors' levels were 0.13 eV from measured ones on average, but the eight deeper than 0.1 eV were 0.3 off and the worst 1.2."}, "notes": ["Only the nearest neighbours are listed, so longer bonds may be left out.", "The remaining notes are on the crystal's structure and ground state.", "The gap of an oxide of Zn, Cd, In or tetravalent Sn in r²SCAN is often half the real one."], "caution": "Some of these results are doubtful; see the notes after them.", "values": {"host_band_gap_eV": 3.08, "stable_charges": [1, 0], "transition_levels": [{"charges": "+1/0", "above_valence_band_eV": 3.02, "below_conduction_band_eV": 0.05, "kind": "shallow donor"}]}, "structure": {"cell": {"a": 11.784, "b": 3.25, "c": 5.609, "beta": 118.43}, "sites": [["Mg", "2a", 0, 0, 0], ["Zn", "2a", 0.2474, 0, 0.9094], ["Zn", "2a", 0.4985, 0, 0.495], ["Zn", "2a", 0.7481, 0, 0.4147], ["O", "2a", 0.0565, 0, 0.7219], ["O", "2a", 0.3064, 0, 0.3042], ["O", "2a", 0.5571, 0, 0.2204], ["O", "2a", 0.8096, 0, 0.8084]], "relaxed_in": "r²SCAN", "starting_structure": "a calculated one from the Materials Project"}, "ground_state": {"method": "r²SCAN", "program": "our DFT code", "energy_above_hull_meV_per_atom": 25, "magnetic_order": "none"}, "notes_on_the_results": {"notes": ["Charges from +1 to −1 were calculated, in a supercell of 72 atoms whose images lie 9.8 Å apart. There, at one mean-value k-point, away from Γ, VASP relaxed eleven defect structures with PBEsol, and then, with r²SCAN, the best at each charge that the defect held. A relaxation stops, often at its first step in the second functional, once it is predicted to gain under 4 meV more in the first or 8 meV in the second, and that gain is counted. One that runs out of steps may have up to 50 meV left. The size correction (after Kumagai and Oba) uses a static permittivity of 7.6 to 8.6 by axis. Of three sites it is on the one that is lowest at a charge of +1, by 0.02 and 0.02 eV in PBEsol. Its other charges were started only there, and on another site its levels may differ. Of the four sites that O has, only three were calculated.", "VASP then ran HSE06 on two of the defect's structures and on the perfect cell, with the atoms held. Those are the states that were stable in r²SCAN or might become so, and the hybrid hasn't tested any other charge. The valence-band top is the perfect cell's highest level, moved by r²SCAN's step from its k-point to the true top, and the gap of 3.1 eV is HSE06's by our DFT code.", "As the Fermi level rises through the gap, the defect's charge goes from +1 to 0. (+1/0) is shallow: no deeper state of its electron was found, and a hydrogen-like model with a calculated band mass of 0.25 free-electron masses binds it by roughly 0.054 eV. No negative state was found to be stable in the gap.", "Counting from the valence-band top, the study from r²SCAN's energies, in the same gap, has (+1/0) shallow, about 0.054 eV from the conduction-band bottom by a hydrogen-like model.", "At a charge of +1, it has 2 Mg at 1.99 Å and 2 Zn at 2.27 to 2.33 Å, where O had 2 Mg at 1.96 Å and 2 Zn at 1.97 Å.", "In HSE06 some of the charge is in a band at a charge of 0, so that state is left out.", "At a charge of −1 the extra electrons spread widely from each of the search's usual starting structures that settled in PBEsol, whose conduction band lies too low. So four distorted starting structures were relaxed again at a k-point where that band lies 0.98 eV higher. The lowest structure that kept those electrons localised was relaxed in r²SCAN at the usual k-point, and kept them there too.", "These further numbers aren't settled. A state at a charge of 0 isn't counted, since some of the charge is in a band. If it is counted, then by HSE06's own states, at +1 and 0, (+1/0) lies 0.37 eV inside the conduction band. The energy of so spread an electron depends on the cell. At its one k-point, the perfect crystal's lowest empty level lies 0.84 eV above the conduction-band bottom, and the electron gains up to 0.15 eV by exchange with itself.", "A shallow level's depth isn't the hybrid's own, since the model takes its mass and permittivity from the study in r²SCAN. HSE06 often makes so wide a gap too narrow, by a few tenths of an eV or, in the widest, by over 2 eV, so levels may lie further from one edge or both than is given, and one just inside the true gap may be missed."]}, "run_times": {"this_property": ["Our DFT code, r²SCAN single point (8 atoms, 96 k-points): 5 s on 4 vCPUs (AMD EPYC 9R45).", "Our DFT code, HSE06 single point with band energies (8 atoms, 108 k-points, bands at 1 k-point): 26 s on 16 vCPUs (AMD EPYC).", "Our DFT code, r²SCAN single point with band energies (8 atoms, 225 k-points, bands at 4 k-points): 7 s on 4 vCPUs (Intel Xeon 6975P-C).", "Our DFT code, r²SCAN DFPT Γ-point phonons, permittivity and Born charges with their ground state (8 atoms, 160 k-points, further k-points of its own for the field's response): 1.8 min on 4 vCPUs (AMD EPYC 9R45).", "pydefect, finite-size charge corrections, 12 runs: 2 to 3 s each on 4 vCPUs, summing to 30 s.", "Its runs, timed or not, include those on the perfect crystal, and the semilocal search for the defect's structures."]}}